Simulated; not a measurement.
{"formula": "Sc4IrAl12", "space_group": "Im-3m", "property": "plasma frequency and Fermi velocity", "method": {"name": "r²SCAN", "program": "The DFT code and BoltzTraP2 26.3.1", "known_error": "In our tests on 28 metals, its plasma frequencies missed the measured ones by 13% in the median and were mostly too high, most of all in the magnets Fe and FeSn, at 1.7 and 2.6 times the measured."}, "notes": ["BoltzTraP2 interpolated the bands from 195 irreducible k-points. The sums over the Fermi surface are at 300 K, without spin–orbit coupling. The plasma frequency is Drude's, unscreened. All electrons are taken to have one mean free path λ, which isn't calculated. Correlations that make electrons heavier are left out."], "structure": {"cell": {"a": 8.369}, "sites": [["Sc", "8c", 0.25, 0.25, 0.25], ["Ir", "2a", 0, 0, 0], ["Al", "12d", 0.25, 0, 0.5], ["Al", "12e", 0.2883, 0, 0]], "relaxed_in": "r²SCAN", "starting_structure": "a calculated one from the Alexandria database"}, "values": {"plasma_frequency_eV": 3.42, "rms_fermi_velocity_1e5_m_per_s": 5.43, "resistivity_times_mean_free_path_1e-16_ohm_m2": 24.0}, "ground_state": {"method": "r²SCAN", "program": "dft", "energy_above_hull_meV_per_atom": 58, "magnetic_order": "none"}, "notes_on_the_results": {"notes": ["On their own k-mesh, these sums have 0.26 states per eV and atom at the Fermi level."]}, "run_times": {"this_property": ["r²SCAN single point with band energies (17 atoms, 6×6×6 k-mesh, bands at 20 k-points): 11 s on 4 vCPUs (AMD EPYC).", "r²SCAN single point with band energies, 6 runs (17 atoms, 6×6×6 k-mesh): from 7 s (bands at 35 k-points) to 18 s (bands at 320 k-points) on 16 vCPUs (AMD EPYC), summing to 74 s.", "BoltzTraP2, band interpolation and Boltzmann transport, 4 runs (17 atoms): from 3 s (5 bands, 20 irreducible k-points) to 6 s (6 bands, 84 irreducible k-points) on 4 vCPUs (AMD EPYC), summing to 18 s.", "Together these used 22 vCPU-minutes."]}}